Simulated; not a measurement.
{"formula": "Ti6IrPd5", "space_group": "Immm", "property": "orbital make-up of the electronic states", "method": {"name": "r²SCAN, with Löwdin's projections of the states", "program": "our DFT code", "known_error": "In our tests on 61 crystals, our DFT code and VASP agreed within 0.05 eV on a centre and 1 point on a share nine times in ten, but another choice of orbitals often changes a share by 10 to 60% of itself, and typically moves a centre by 0.1 eV, or by 0.3 for an early metal's d and 0.7 for a metal's p."}, "notes": ["Our DFT code projects the states on free atoms' orbitals, made orthogonal by Löwdin's method, and our own script averages over energy, so counts and shares are approximate.", "A shell's centre is the mean energy of the middle 80% of its filled states, over all its element's atoms, and its marks are the means around their 10% and 90% points. Its count includes its share of the bonds, so a formally empty shell has one too.", "Energies are from the Fermi level, and states are counted down to −12 eV, or −17 for Ti 3d. A shell may have gaps between its marks, so its centre is a mean and needn't be a level. Weight in a distant band can pull a mark far out, and the centre too.", "Densities of states are of both spins, and are converged to about 5%, except beside narrow peaks and in dips. Those at the Fermi level are averaged over about 0.1 eV, so beside a steep edge they take in its tail.", "The rest of the states lies in shells that aren't named, such as most elements' outer s, or in no orbital, as between the atoms. Most metals' empty p shells aren't projected on, so their neighbours' counts and shares take in part of that weight.", "These states are calculated without spin–orbit coupling, which would split Ir 5d.", "The remaining notes are on the crystal's structure and ground state.", "r²SCAN can give a metal moments that are too large, or that the real one lacks, and can choose the wrong order."], "values": {"filled_shells": {"Ti 3d": {"electrons_per_atom": 2.8, "centre_eV": -1.93, "lower_mark_eV": -4.8, "upper_mark_eV": -0.2}, "Ir 5d": {"electrons_per_atom": 8.0, "centre_eV": -3.36, "lower_mark_eV": -5.0, "upper_mark_eV": -1.8}, "Pd 4d": {"electrons_per_atom": 9.2, "centre_eV": -3.88, "lower_mark_eV": -5.1, "upper_mark_eV": -2.3}}, "states_at_the_fermi_level_per_eV_per_atom": 0.75, "mean_states_per_eV_per_atom_in_ranges_from_the_fermi_level": {"−1.5 to 0 eV": 0.77, "−0.3 to 0 eV": 0.86, "0 to 0.3 eV": 0.76, "0 to 1.5 eV": 1.05}, "shares_at_the_fermi_level_percent": {"Ti 3d": 71, "Pd 4d": 12, "Ir 5d": 2, "the rest": 14}, "states_at_the_fermi_level_per_eV_per_atom_of_its_element": {"Ti 3d": 1.06, "Ir 5d": 0.22, "Pd 4d": 0.22}}, "structure": {"cell": {"a": 4.051, "b": 7.544, "c": 12.049}, "sites": [["Ti", "4g", 0, 0.2399, 0], ["Ti", "8l", 0, 0.2551, 0.3353], ["Ir", "2b", 0, 0.5, 0.5], ["Pd", "2c", 0.5, 0.5, 0], ["Pd", "4i", 0, 0, 0.1712], ["Pd", "4j", 0.5, 0, 0.3361]], "relaxed_in": "r²SCAN", "starting_structure": "a calculated one from the Alexandria database"}, "ground_state": {"method": "r²SCAN", "program": "our DFT code", "energy_above_hull_meV_per_atom": 26, "magnetic_order": "antiferromagnetic"}, "notes_on_the_results": {"notes": ["Within 1.5 eV of the Fermi level the density of states, per eV and atom and averaged over about 0.1 eV, is highest (1.23) at +1.25 eV. Within 1.5 eV of the Fermi level it is lowest (0.48) at −1.40 eV."]}, "run_times": {"this_property": ["Our DFT code, r²SCAN single point with density of states (24 atoms, 135 k-points, 864-point k-mesh for the density of states, spin-polarised): 3.4 min on 16 vCPUs (Intel Xeon)."]}}